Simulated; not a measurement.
{"formula": "Ba2NpRuO6", "space_group": "Fm-3m", "property": "band gap", "method": {"name": "HSE06, without phonons or spin–orbit coupling", "program": "dft", "known_error": "We have no test on such magnets, and in our tests on four magnetic dioxides of actinides HSE06 missed the measured gap by 0.3 eV on average."}, "notes": ["The least direct gap is taken within one spin.", "HSE06 with spin–orbit coupling isn't set up here for magnets.", "Spin–orbit coupling, which is left out, splits a partly filled f shell, and may change this gap markedly.", "The remaining notes are on the crystal's structure and ground state.", "A partly filled 5f shell has several states in r²SCAN, and a calculation can end in one that is up to 0.1 eV per atom above the lowest, with another gap and another ranking of the magnetic orders.", "The ground state's moments on neptunium are the spins alone, without the orbital moments that spin–orbit coupling brings. The real moments on neptunium, and their order, may be quite different, or they may vanish.", "r²SCAN puts the filled 5f levels of neptunium too high and the empty ones too low, so the real gap may be much wider than r²SCAN's, as it was by 1.5 to 2 eV in our tests of three dioxides.", "The magnetic orders were compared without spin–orbit coupling, which is strong on Ru, and can change which is lowest.", "r²SCAN can choose the wrong magnetic order, or give one to a crystal that really has none."], "caution": "Some of these results are doubtful; see the notes after them.", "values": {"band_gap_eV": 0.93, "gap_type": "indirect", "valence_top_at": "L", "conduction_bottom_at": "Γ", "least_direct_gap_eV": 1.34, "least_direct_gap_at": "L", "band_gap_with_spin_orbit_eV": null}, "structure": {"cell": {"a": 8.328}, "sites": [["Ba", "8c", 0.25, 0.25, 0.25], ["Np", "4a", 0, 0, 0], ["Ru", "4b", 0.5, 0.5, 0.5], ["O", "24e", 0.2524, 0, 0]], "relaxed_in": "r²SCAN", "starting_structure": "a calculated one from the Alexandria database"}, "ground_state": {"method": "r²SCAN", "program": "dft", "energy_above_hull_meV_per_atom": 34, "band_gap_eV": 0.1, "band_gap_with_spin_orbit_eV": 0.0, "magnetic_order": "ferrimagnetic"}, "notes_on_the_results": {"notes": ["Both edges belong to the majority spin.", "HSE06's state is the lower of two that were found with the d or f orbitals filled differently, by 51 meV per atom.", "HSE06 can hold up moments and open a false gap in a compound of a 4d or 5d metal that is really a metal, as many ruthenates and molybdates are.", "The remaining notes are on the crystal's structure and ground state.", "The gap depends on the magnetic order: on the k-points of the final runs in r²SCAN, an order with opposed spins at +7.3 meV per Np has a gap about 0.4 eV wider than the given order's."]}, "run_times": {"this_property": ["HSE06 single point with band energies, 2 runs (10 atoms, 4×4×4 k-mesh, bands at 1 k-point, spin-polarised): 82 s to 3.7 min each on 16 vCPUs (Intel Xeon).", "PBEsol+U single point, 4 runs (10 atoms, 16 k-points, spin-polarised): 8 to 26 s each on 4 vCPUs (Intel Xeon), summing to 62 s.", "PBEsol+U search for the lowest filling of the orbitals (10 atoms, 16 k-points, spin-polarised, light settings): 2.1 min on 4 vCPUs (Intel Xeon).", "Together these used 94 vCPU-minutes."]}}